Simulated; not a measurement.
{"case": "Bi in place of Ge or Si at the interface of Si₀.₅Ge₀.₅ on Si(111)", "method": "The results below are calculated by density functional theory, and not measured. Each follows the name of its functional. The learned potential PET-MAD relaxed 257 starting structures. From its lowest and displacements of the best, r²SCAN in our DFT code (PAW, 500 eV, Gaussian smearing of 0.1 eV) relaxed 30 to 0.02 eV/Å on a shifted 3×3 k-mesh, and gave the listed sites' values on 9×9. The cell keeps the clean superlattice's size. HSE06, also in our DFT code, ran on the whole cell at r²SCAN's structures. Its value is its difference from r²SCAN on 3×3, added to r²SCAN's. Taking that on 2×2 instead moves the energies and shifts that are given by up to 0.01 eV. Band edges are the bulk crystal's in the same functional, placed in the cell by the potential at its atoms. For the lower density, only each region's lowest site, and any undistorted rival of a distorted one, were relaxed again by r²SCAN in a wider cell, with spin where they had it and values on 4×4. The meshes leave a change of under about 0.03 eV between the densities unresolved. A site has spin only where a moment is given. Nothing has spin–orbit coupling.", "check_against_measurements": "Eight partition energies, of B, P and As between Si or Ge and SiGe and of Be and Zn at junctions on GaAs and InP, were compared with values worked out from measured concentrations, after scaling to the measured alloy where that differed. r²SCAN had the preferred side right in all eight and missed them by 0.05 eV (root mean square), and HSE06 by 0.07 eV, against 0.12 eV for guessing no preference. Arsenic was tested only against Ge, and the values on Si are means over two ordered alloys, of which that with 25% Ge gave P no preference. No measurement tested the segregation energies to the interface itself, the shifts, the offsets, any interstitial, any other dopant or host, or any other sort of junction.", "numerical_checks": "In 13 cases at such junctions, r²SCAN single points in VASP came within 0.02 eV of our DFT code's for one segregation energy each and any shift, and a finer k-mesh moved those by up to 0.02 eV. A longer search found no lower site for that energy. In eight more, with Li, Na, Cu, Br, Tl, Pb, Sc and Cd, r²SCAN in VASP came within 0.03 eV.", "limits": "This is one ordered interface at 0 K, with one dopant atom in each cell. It has no steps, dislocations, vacancies, clusters or second phases, which can dominate a real sample, and nothing tests whether so much of the dopant would dissolve.", "interface": "Calculated figures here are r²SCAN's, unless another method is named. The cell is a coherent (111) superlattice of 28 Å of Si and 29 Å of Si₀.₅Ge₀.₅, in the diamond structure, at r²SCAN's lattice constant of Si (a = 5.444 Å). The Si₀.₅Ge₀.₅ is compressed by 1.9% in the plane. The Si₀.₅Ge₀.₅ is an ordered stand-in for the random alloy, in which every atom has two Ge and two Si neighbours. The interfaces lie between bilayers. The atoms and the period were relaxed in r²SCAN from the ideal lattice's sites. No intermixed or stepped interface was tried, and there are no dislocations.", "definitions": "The segregation energy is that of the cell with Bi on the lowest site found at the interface, less that with it on the lowest found in one side's interior, both in place of Ge or Si. It is negative where the dopant prefers the interface, which reaches from about 4.5 Å under the boundary to 3.2 Å over it. The boundary is the height at which Si, below, meets Si₀.₅Ge₀.₅. The energies in sites count from that lowest site at the interface. Every cell is neutral and has one dopant, so in an interior too the dopants form a sheet. Its carriers can pass to the other side, 1 to 2 nm away, so that reference isn't a bulk crystal's at a set Fermi level. The shift is the rise that the dopant gives to the bands of Si₀.₅Ge₀.₅ against those of Si, from the electrostatic potential at each side's deep atoms, followed along its slope to the boundary. Only one of the cell's two interfaces is doped. An offset is the edge of Si₀.₅Ge₀.₅ less that of Si. Bi was also tried as an interstitial, with DFT only where the potential put that near the lowest. Sites that replace different atoms are compared at the chemical potentials that the crystals Si and SiGe set.", "warnings": ["The alloy is one ordered arrangement. In r²SCAN two such alloys on Si departed from a steady trend with Ge by about 0.1 eV in the conduction offset and 0.06 eV in donors' energies, so smaller values needn't have a random alloy's sign."], "dopant_density_in_1e14_per_cm2": 1.95, "segregation_energy_eV": {"from the interior of Si": {"r2SCAN": 0.0, "HSE06": -0.01}, "from the interior of Si₀.₅Ge₀.₅": {"r2SCAN": -0.06, "HSE06": -0.07}}, "band_offset_shift_eV": {"r2SCAN": null, "HSE06": null}, "lowest_site_at_the_interface": {"relaxed_in": "r2SCAN", "place": "the first atomic layer of Si", "sort": "in place of Si", "height_over_the_boundary_A": -1.2, "neighbours": "3 Si at 2.61 Å and 1 Ge at 2.69 Å", "replaces_atom": 72}, "partition_energy_eV": {"inside Si₀.₅Ge₀.₅ less inside Si": {"r2SCAN": 0.06, "HSE06": 0.06}}, "band_offsets_eV": {"r2SCAN": {"clean": {"valence": 0.41, "conduction": 0.07}}, "HSE06": {"clean": {"valence": 0.45, "conduction": 0.04}}}, "at_a_lower_density_in_r2SCAN": {"dopant_density_in_1e14_per_cm2": 0.65, "segregation_energy_eV": {"from the interior of Si": 0.0, "from the interior of Si₀.₅Ge₀.₅": -0.06}, "band_offset_shift_eV": null, "neighbours_at_the_interface": "3 Si at 2.63 Å and 1 Ge at 2.68 Å"}, "sites": [{"relaxed_in": "r2SCAN", "place": "the interior of Si", "sort": "in place of Si", "height_over_the_boundary_A": -14.6, "neighbours": "4 Si at 2.62 to 2.65 Å", "replaces_atom": 33, "counts_as_the_interface": false, "energy_eV": {"r2SCAN": 0.0, "HSE06": 0.01}}, {"relaxed_in": "r2SCAN", "place": "the sixth atomic layer of Si", "sort": "in place of Si", "height_over_the_boundary_A": -8.3, "neighbours": "4 Si at 2.62 to 2.65 Å", "replaces_atom": 49, "counts_as_the_interface": false, "energy_eV": {"r2SCAN": 0.01}}, {"relaxed_in": "r2SCAN", "place": "the third atomic layer of Si", "sort": "in place of Si", "height_over_the_boundary_A": -4.3, "neighbours": "4 Si at 2.62 to 2.65 Å", "replaces_atom": 62, "counts_as_the_interface": true, "energy_eV": {"r2SCAN": 0.01}, "band_offset_shift_eV": {"r2SCAN": null}}, {"relaxed_in": "r2SCAN", "place": "the first atomic layer of Si", "sort": "in place of Si", "height_over_the_boundary_A": -1.2, "neighbours": "3 Si at 2.61 Å and 1 Ge at 2.69 Å", "replaces_atom": 72, "counts_as_the_interface": true, "energy_eV": {"r2SCAN": 0.0, "HSE06": 0.0}, "band_offset_shift_eV": {"r2SCAN": null, "HSE06": null}}, {"relaxed_in": "r2SCAN", "place": "the first atomic layer of Si", "sort": "in place of Si", "height_over_the_boundary_A": -1.1, "neighbours": "3 Si at 2.61 to 2.62 Å and 1 Ge at 2.69 Å", "replaces_atom": 71, "counts_as_the_interface": true, "energy_eV": {"r2SCAN": 0.0, "HSE06": 0.0}, "band_offset_shift_eV": {"r2SCAN": null, "HSE06": null}}, {"relaxed_in": "r2SCAN", "place": "the first atomic layer of Si", "sort": "in place of Si", "height_over_the_boundary_A": -1.1, "neighbours": "4 Si at 2.62 to 2.66 Å", "replaces_atom": 70, "counts_as_the_interface": true, "energy_eV": {"r2SCAN": 0.01}, "band_offset_shift_eV": {"r2SCAN": null}}, {"relaxed_in": "r2SCAN", "place": "the interior of Si₀.₅Ge₀.₅", "sort": "in place of Ge", "height_over_the_boundary_A": 14.0, "neighbours": "2 Si at 2.60 to 2.65 Å and 2 Ge at 2.64 Å", "replaces_atom": 106, "counts_as_the_interface": false, "energy_eV": {"r2SCAN": 0.06, "HSE06": 0.07}}, {"relaxed_in": "r2SCAN", "place": "the interior of Si₀.₅Ge₀.₅", "sort": "in place of Si", "height_over_the_boundary_A": 14.0, "neighbours": "2 Si at 2.60 Å and 2 Ge at 2.64 to 2.70 Å", "replaces_atom": 107, "counts_as_the_interface": false, "energy_eV": {"r2SCAN": 0.12}}], "change_in_an_electrons_potential_energy": {"about": "In r²SCAN, with the dopant on that lowest site: the median over the other atoms in slices of 4 Å, against the deep atoms of Si.", "height_over_the_boundary_A": [-27, -22, -17, -14, -10, -6, -2, 2, 6, 10, 15, 18, 22, 26], "eV": [0.02, 0.03, 0.03, 0.02, -0.01, -0.2, -0.35, -0.34, -0.2, -0.09, -0.06, -0.04, -0.02, 0.0]}, "why_null": ["For r²SCAN's shift, HSE06's shift, the lower density's shift and a shift in sites: the doped cell has a partly filled band or bent bands, so that the shift depends on where it's read."], "structures": {"about": "Cartesian positions in Å, both relaxed in r²SCAN. The doped one has the lowest site at the interface, and began from PET-MAD's relaxed structure. Atoms count from 1.", "cell": [[7.6995, 0.0, 0.0], [-3.8497, 6.668, 0.0], [0.0, 0.0, 57.3353]], "boundary_z": 27.82, "clean": ["Si 3.849 0.006 0.681", "Si -1.934 3.334 0.719", "Si 1.935 3.334 0.684", "Si 0.000 -0.005 0.722", "Si 0.005 2.226 1.476", "Si -1.918 5.559 1.490", "Si 1.918 5.554 1.479", "Si 3.846 2.219 1.494", "Si 0.002 2.225 3.837", "Si -1.921 5.558 3.847", "Si 1.920 5.555 3.838", "Si 3.847 2.220 3.849", "Si 1.923 1.111 4.634", "Si 5.777 1.110 4.624", "Si 3.849 4.446 4.624", "Si 0.001 4.444 4.634", "Si 1.923 1.111 6.990", "Si 5.776 1.111 6.983", "Si 3.849 4.446 6.983", "Si 0.000 4.444 6.989", "Si 3.850 0.000 7.771", "Si -1.926 3.333 7.771", "Si 1.926 3.334 7.774", "Si -0.001 -0.001 7.773", "Si 3.849 0.000 10.129", "Si -1.926 3.333 10.129", "Si 1.925 3.334 10.131", "Si -0.001 -0.001 10.130", "Si -0.001 2.222 10.915", "Si -1.925 5.556 10.915", "Si 1.924 5.556 10.916", "Si 3.849 2.222 10.916", "Si -0.001 2.222 13.273", "Si -1.926 5.556 13.273", "Si 1.924 5.556 13.273", "Si 3.849 2.222 13.273", "Si 1.924 1.111 14.059", "Si 5.774 1.111 14.059", "Si 3.849 4.445 14.059", "Si -0.001 4.445 14.059", "Si 1.924 1.111 16.417", "Si 5.773 1.111 16.415", "Si 3.848 4.445 16.417", "Si -0.001 4.445 16.416", "Si 3.849 -0.001 17.203", "Si -1.925 3.333 17.201", "Si 1.923 3.334 17.203", "Si -0.002 0.000 17.202", "Si 3.849 -0.001 19.561", "Si -1.926 3.333 19.558", "Si 1.922 3.334 19.561", "Si -0.003 0.000 19.558", "Si -0.002 2.221 20.348", "Si -1.928 5.556 20.342", "Si 1.925 5.556 20.349", "Si 3.849 2.223 20.343", "Si -0.003 2.221 22.707", "Si -1.929 5.556 22.698", "Si 1.925 5.557 22.708", "Si 3.849 2.224 22.698", "Si 1.928 1.109 23.485", "Si 5.769 1.112 23.493", "Si 3.851 4.442 23.494", "Si -0.004 4.447 23.483", "Si 1.929 1.109 25.842", "Si 5.766 1.114 25.853", "Si 3.852 4.442 25.856", "Si -0.006 4.449 25.838", "Si 3.848 -0.005 26.650", "Si -1.917 3.334 26.647", "Si 1.914 3.334 26.613", "Si -0.001 0.005 26.610", "Si 3.831 -0.016 29.013", "Si -1.897 3.345 29.009", "Ge 1.891 3.325 29.007", "Ge 0.019 0.018 29.002", "Si -0.025 2.229 29.863", "Si -1.913 5.544 29.814", "Ge 1.910 5.573 29.867", "Ge 3.872 2.216 29.812", "Si -0.023 2.210 32.226", "Ge -1.953 5.546 32.211", "Si 1.948 5.569 32.261", "Ge 3.871 2.238 32.247", "Ge 1.904 1.124 33.081", "Si 5.791 1.102 33.052", "Si 3.832 4.455 33.085", "Ge 0.017 4.436 33.043", "Si 1.944 1.122 35.480", "Ge 5.750 1.103 35.447", "Si 3.831 4.435 35.451", "Ge 0.018 4.459 35.477", "Si 3.830 0.011 36.308", "Ge -1.947 3.348 36.316", "Si 1.943 3.324 36.272", "Ge 0.019 -0.010 36.275", "Si 3.829 -0.010 38.675", "Si -1.906 3.345 38.712", "Ge 1.901 3.325 38.669", "Ge 0.019 0.013 38.708", "Si -0.018 2.234 39.535", "Si -1.905 5.547 39.502", "Ge 1.901 5.570 39.541", "Ge 3.868 2.212 39.504", "Si -0.020 2.213 41.903", "Ge -1.947 5.548 41.898", "Si 1.943 5.567 41.938", "Ge 3.868 2.235 41.936", "Ge 1.901 1.125 42.769", "Si 5.795 1.101 42.729", "Si 3.832 4.457 42.762", "Ge 0.018 4.434 42.732", "Si 1.943 1.122 45.165", "Ge 5.753 1.102 45.126", "Si 3.831 4.436 45.129", "Ge 0.019 4.457 45.165", "Si 3.831 0.012 45.989", "Ge -1.949 3.347 45.998", "Si 1.946 3.323 45.955", "Ge 0.019 -0.012 45.961", "Si 3.830 -0.009 48.356", "Si -1.907 3.344 48.395", "Ge 1.905 3.324 48.351", "Ge 0.020 0.011 48.393", "Si -0.016 2.235 49.214", "Si -1.903 5.546 49.187", "Ge 1.900 5.569 49.220", "Ge 3.868 2.210 49.191", "Si -0.018 2.214 51.580", "Ge -1.943 5.547 51.586", "Si 1.942 5.566 51.615", "Ge 3.868 2.233 51.625", "Ge 1.897 1.125 52.456", "Si 5.800 1.098 52.406", "Si 3.830 4.459 52.439", "Ge 0.023 4.431 52.422", "Si 1.938 1.123 54.853", "Ge 5.762 1.098 54.800", "Si 3.825 4.440 54.803", "Ge 0.024 4.452 54.857", "Si 3.834 0.016 55.653", "Ge -1.958 3.345 55.661", "Si 1.955 3.322 55.658", "Ge 0.020 -0.018 55.666"], "doped": ["Si 3.851 0.006 0.678", "Si -1.931 3.334 0.716", "Si 1.937 3.333 0.682", "Si 0.002 -0.005 0.720", "Si 0.007 2.226 1.469", "Si -1.916 5.558 1.483", "Si 1.920 5.554 1.472", "Si 3.848 2.219 1.487", "Si 0.003 2.225 3.826", "Si -1.920 5.558 3.836", "Si 1.921 5.555 3.827", "Si 3.847 2.220 3.837", "Si 1.923 1.111 4.618", "Si 5.777 1.110 4.608", "Si 3.849 4.446 4.608", "Si 0.001 4.444 4.618", "Si 1.922 1.112 6.969", "Si 5.774 1.111 6.962", "Si 3.847 4.446 6.963", "Si -0.001 4.444 6.970", "Si 3.849 0.001 7.747", "Si -1.928 3.333 7.746", "Si 1.924 3.334 7.749", "Si -0.002 -0.001 7.746", "Si 3.847 0.001 10.101", "Si -1.930 3.334 10.100", "Si 1.922 3.334 10.102", "Si -0.004 0.000 10.098", "Si -0.004 2.222 10.879", "Si -1.929 5.557 10.879", "Si 1.922 5.558 10.881", "Si 3.846 2.223 10.886", "Si -0.005 2.222 13.232", "Si -1.931 5.558 13.233", "Si 1.922 5.559 13.233", "Si 3.845 2.224 13.240", "Si 1.919 1.111 14.019", "Si 5.771 1.111 14.018", "Si 3.845 4.447 14.019", "Si -0.004 4.446 14.005", "Si 1.918 1.112 16.373", "Si 5.770 1.112 16.372", "Si 3.844 4.448 16.374", "Si -0.005 4.446 16.353", "Si 3.845 -0.006 17.144", "Si -1.923 3.338 17.142", "Si 1.915 3.338 17.145", "Si -0.005 0.001 17.160", "Si 3.846 -0.010 19.495", "Si -1.919 3.340 19.493", "Si 1.913 3.339 19.497", "Si -0.005 0.001 19.518", "Si -0.003 2.225 20.298", "Si -1.927 5.555 20.292", "Si 1.920 5.555 20.297", "Si 3.849 2.222 20.226", "Si -0.002 2.226 22.659", "Si -1.924 5.552 22.651", "Si 1.922 5.553 22.658", "Si 3.851 2.221 22.562", "Si 1.950 1.120 23.389", "Si 5.752 1.122 23.397", "Si 3.853 4.415 23.398", "Si -0.002 4.446 23.446", "Si 2.131 1.220 25.718", "Si 5.583 1.221 25.731", "Si 3.858 4.214 25.731", "Si -0.003 4.448 25.807", "Si 3.857 -0.025 26.661", "Si -1.896 3.337 26.658", "Si 1.905 3.341 26.623", "Bi 0.012 -0.001 26.635", "Si 3.845 -0.013 29.028", "Si -1.887 3.338 29.027", "Ge 1.912 3.317 29.022", "Ge 0.037 0.014 29.329", "Si -0.009 2.281 29.949", "Si -1.850 5.513 29.899", "Ge 1.877 5.542 29.953", "Ge 3.889 2.211 29.851", "Si -0.002 2.230 32.304", "Ge -1.909 5.529 32.291", "Si 1.954 5.557 32.342", "Ge 3.892 2.234 32.292", "Ge 1.926 1.121 33.128", "Si 5.812 1.101 33.100", "Si 3.855 4.449 33.133", "Ge 0.044 4.431 33.166", "Si 1.969 1.121 35.529", "Ge 5.770 1.101 35.495", "Si 3.852 4.430 35.498", "Ge 0.040 4.457 35.582", "Si 3.852 0.018 36.370", "Ge -1.933 3.341 36.377", "Si 1.973 3.317 36.334", "Ge 0.041 -0.013 36.319", "Si 3.850 -0.007 38.730", "Si -1.888 3.341 38.768", "Ge 1.928 3.319 38.725", "Ge 0.040 0.010 38.751", "Si 0.003 2.231 39.579", "Si -1.885 5.545 39.546", "Ge 1.923 5.568 39.584", "Ge 3.890 2.209 39.564", "Si -0.001 2.211 41.942", "Ge -1.929 5.546 41.938", "Si 1.963 5.566 41.978", "Ge 3.887 2.233 41.989", "Ge 1.918 1.122 42.808", "Si 5.814 1.098 42.769", "Si 3.850 4.457 42.801", "Ge 0.037 4.432 42.767", "Si 1.958 1.120 45.199", "Ge 5.769 1.100 45.161", "Si 3.846 4.436 45.163", "Ge 0.034 4.456 45.196", "Si 3.846 0.010 46.017", "Ge -1.934 3.346 46.026", "Si 1.961 3.322 45.983", "Ge 0.035 -0.013 45.993", "Si 3.841 -0.010 48.380", "Si -1.895 3.344 48.419", "Ge 1.916 3.323 48.375", "Ge 0.032 0.010 48.420", "Si -0.005 2.234 49.234", "Si -1.891 5.545 49.208", "Ge 1.911 5.567 49.240", "Ge 3.880 2.209 49.211", "Si -0.009 2.214 51.595", "Ge -1.934 5.546 51.602", "Si 1.950 5.565 51.630", "Ge 3.877 2.232 51.640", "Ge 1.905 1.124 52.467", "Si 5.808 1.098 52.417", "Si 3.838 4.459 52.450", "Ge 0.031 4.430 52.434", "Si 1.943 1.122 54.859", "Ge 5.767 1.097 54.807", "Si 3.831 4.440 54.809", "Ge 0.029 4.452 54.863", "Si 3.839 0.016 55.655", "Ge -1.953 3.345 55.662", "Si 1.960 3.322 55.660", "Ge 0.025 -0.018 55.668"]}, "run_times": ["r²SCAN relaxation in our DFT code, 31 runs (144 atoms): 94 to 223 s each on 16 vCPUs (AMD EPYC).", "search of the dopant's sites with the learned potential PET-MAD (144 atoms): 449 s on 16 vCPUs (AMD EPYC).", "r²SCAN single point in our DFT code, 20 runs (2 to 144 atoms): 4 to 300 s each on 16 vCPUs (AMD EPYC, Intel Xeon).", "r²SCAN single point in our DFT code, 9 runs (144 atoms): 152 to 580 s each on 32 vCPUs (AMD EPYC).", "HSE06 single point in our DFT code, 5 runs (144 atoms): 124 to 171 s each on 32 vCPUs (AMD EPYC).", "HSE06 single point in our DFT code, 7 runs (2 to 144 atoms): 7 to 163 s each on 16 vCPUs (AMD EPYC).", "r²SCAN relaxation in our DFT code, 4 runs (432 atoms): 217 to 466 s each on 32 vCPUs (AMD EPYC).", "r²SCAN single point in our DFT code, 4 runs (432 atoms): 240 to 1,064 s each on 60 vCPUs (AMD EPYC, Intel Xeon).", "r²SCAN band edges of a bulk crystal in our DFT code, 4 runs (2 to 8 atoms): 4 to 33 s each on 16 vCPUs (AMD EPYC).", "HSE06 band edges of a bulk crystal in our DFT code, 2 runs (2 to 8 atoms): 6 to 48 s each on 16 vCPUs (AMD EPYC)."]}